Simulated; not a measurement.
{"formula": "K2GeF6", "space_group": "P-3m1", "property": "point defect", "of": {"defect": "Tb on K's site"}, "method": {"name": "DD-RSH-CAM supercell at one k-point, with the atoms held where r²SCAN left them after a search in PBEsol, and corrected for its size, with the 4f electrons of Tb held in the core, as many as Tb³⁺ has", "program": "VASP 6.6.1, with our DFT code for the band gap and the permittivities, and pydefect 0.10.1 for the correction", "known_error": "This sort of defect wasn't checked systematically, but donors' levels deeper than 0.1 eV were 0.4 eV from measured ones on average, and anion vacancies' 0.2 eV; any level at which the 4f shell of Tb gains or loses an electron is missing, and so is any charge that needs one."}, "notes": ["Charges from +2 to 0 were calculated, in a supercell of 54 atoms whose images lie 9.7 Å apart. There, at one mean-value k-point, away from Γ, VASP relaxed twelve defect structures with PBEsol, and then, with r²SCAN, the best at each charge that the defect held. A relaxation stops, often at its first step in the second functional, once it is predicted to gain under 4 meV more in the first or 8 meV in the second, and that gain is counted. One that runs out of steps may have up to 50 meV left. The size correction (after Kumagai and Oba) uses a static permittivity of 5.7 to 7.5 by axis.", "VASP then ran DD-RSH-CAM on four of the defect's structures and on the perfect cell, with the atoms held. Those are the states that were stable in r²SCAN or might become so, and the hybrid hasn't tested any other charge. The valence-band top is the perfect cell's highest level, moved by r²SCAN's step from its k-point to the true top, and the gap of 13.5 eV is DD-RSH-CAM's by our DFT code. DD-RSH-CAM's share of exact exchange falls from 100% at short range to 49% at long range, which is the inverse of the crystal's electronic permittivity, and is half way between at 0.3 Å.", "Only the nearest neighbours are listed, so longer bonds may be left out.", "In our tests on seven alkali halides, DD-RSH-CAM's gap was within 0.45 eV of the measured one in five, and 0.8 and 1.3 eV too wide in the two fluorides. So this gap may be too wide, and levels may lie nearer one edge or both than is given.", "The remaining notes are on the crystal's structure and ground state.", "The gap of a halide in r²SCAN is typically 25 to 35% too narrow, by our tests."], "caution": "Some of these results are doubtful; see the notes after them.", "structure": {"cell": {"a": 5.61, "c": 4.614}, "sites": [["K", "2d", "1/3", "2/3", 0.2991], ["Ge", "1a", 0, 0, 0], ["F", "6i", 0.1539, 0.8461, 0.7805]], "relaxed_in": "r²SCAN", "starting_structure": "a measured one from the Crystallography Open Database"}, "values": {"host_band_gap_eV": 13.48, "stable_charges": [2, 0], "further_charges_may_be_stable": true, "transition_levels": [{"charges": "+2/0", "above_valence_band_eV": 9.21, "below_conduction_band_eV": 4.27}]}, "ground_state": {"method": "r²SCAN", "program": "our DFT code", "energy_above_hull_meV_per_atom": 0, "magnetic_order": "none"}, "notes_on_the_results": {"notes": ["As the Fermi level rises through the gap, the defect's charge goes from +2 to 0. (+2/0) lies 9.21 eV above the valence-band top and 4.27 eV below the conduction-band bottom. It takes more than one electron at once (negative U), and there the charge +1 lies 0.98 eV higher. No negative state was found to be stable in the gap.", "Counting from the valence-band top, the study from r²SCAN's energies, in HSE06's gap of 8.7 eV, has (+2/+1) at 5.09 eV; (+1/0) unsettled at 6.29 eV. That puts (+2/+1) 3.66 eV below HSE06's conduction-band bottom. That study's energy at a charge of +1 isn't plain r²SCAN's, whose self-interaction tends to spread a carrier. The trapped electron's energy is taken from its orbital, as calculated in the same structure without that carrier. Not all of that study's levels are settled.", "At a charge of +2, it has 10 F at 2.33 to 3.13 Å, where K had 12 F at 2.82 to 2.96 Å (of which 2 F are now 3.23 Å away), and lies 0.4 Å off the site. At a charge of 0, it has 9 F at 2.04 to 2.93 Å, where K had 12 F at 2.82 to 2.96 Å (of which 3 F are now 3.37 to 3.65 Å away), and lies 0.7 Å off the site, and one F atom has moved 1.4 Å towards the defect's site.", "At a charge of 0, DD-RSH-CAM leaves a force of 1.5 eV/Å, net of any in the perfect cell, on an atom, so that state might gain up to some tenths of an eV by relaxing. With self-interaction taken out, the study in r²SCAN traps an electron 3.66 eV from the conduction-band bottom, at a charge of +1. Methods can differ by half an eV or more on such a carrier, even on one structure.", "The 4f electrons of Tb are held in the core, so any band edge, level or trapping that they would bring is left out. No run was made at a negative charge, since the search stops where PBEsol shows no level of the defect's own for more electrons, so such a state isn't ruled out."]}, "run_times": {"this_property": ["Our DFT code, r²SCAN DFPT permittivity and Born charges with their ground state (9 atoms, 80 k-points, further k-points of its own for the field's response): 13 s on 4 vCPUs (AMD EPYC).", "Our DFT code, RPA@r²SCAN dielectric matrix at one q-point with its ground state (9 atoms, 9 k-points, 1,129 empty bands, 150 eV screening cutoff): 15 s on 16 vCPUs (AMD EPYC).", "Our DFT code, DD-RSH-CAM single point (9 atoms, 48 k-points): 17 s on 16 vCPUs (AMD EPYC).", "Our DFT code, DD-RSH-CAM's screened stand-in single point with band energies (9 atoms, 48 k-points, bands at 2 k-points): 20 s on 16 vCPUs (AMD EPYC).", "Our DFT code, r²SCAN single point (9 atoms, 80 k-points): 5 s on 4 vCPUs (AMD EPYC).", "Our DFT code, HSE06 single point with band energies (9 atoms, 48 k-points, bands at 2 k-points): 18 s on 16 vCPUs (AMD EPYC).", "Our DFT code, r²SCAN single point with band energies (9 atoms, 175 k-points, bands at 4 k-points): 7 s on 4 vCPUs (AMD EPYC).", "Our DFT code, r²SCAN DFPT Γ-point phonons, permittivity and Born charges with their ground state (9 atoms, 80 k-points, further k-points of its own for the field's response): 13 s on 16 vCPUs (AMD EPYC).", "pydefect, finite-size charge corrections, 18 runs: 2 to 6 s each on 4 vCPUs, summing to 45 s.", "Its runs, timed or not, include those on the perfect crystal, and the semilocal search for the defect's structures."]}}